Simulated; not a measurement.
{"formula": "Sc5Ir6Zn", "space_group": "Immm", "property": "electric field gradients and quadrupole couplings", "method": {"name": "r²SCAN", "program": "dft", "known_error": "These runs use's own PAW data, which differ from the ground state's."}, "notes": ["The gradients are for atoms at rest. Vzz is the tensor's principal value of largest size. A coupling is the size of eQVzz/h, for the isotope's tabulated quadrupole moment Q (Stone, IAEA, INDC(NDS)-0833, 2021). A site's number counts its element's sites in the structure's order.", "Spin–orbit coupling is left out, which can move the gradients at and beside Ir. In our tests it moved some heavy elements' by next to nothing, and Bi's in Bi₂Se₃ by over half."], "caution": "Some of these results are doubtful; see the notes after them.", "values": {"sites": {"Sc1": {"Vzz_1e21_V_per_m2": -1.28, "asymmetry": 0.05, "isotope": "45Sc", "quadrupole_coupling_size_MHz": 6.81, "highest_NQR_line_MHz": 1.46}, "Sc2": {"Vzz_1e21_V_per_m2": 0.46, "asymmetry": 0.22, "isotope": "45Sc", "quadrupole_coupling_size_MHz": 2.43, "highest_NQR_line_MHz": 0.518}, "Sc3": {"Vzz_1e21_V_per_m2": null}, "Ir1": {"Vzz_1e21_V_per_m2": 7.76, "asymmetry": 0.84, "Vzz_axis": "along c", "isotope": "191Ir", "quadrupole_coupling_size_MHz": 153, "highest_NQR_line_MHz": 85.1}, "Ir2": {"Vzz_1e21_V_per_m2": -6.4, "asymmetry": 0.32, "Vzz_axis": "along its bonds to Sc and Zn", "isotope": "191Ir", "quadrupole_coupling_size_MHz": 126, "highest_NQR_line_MHz": 64.2}, "Zn": {"Vzz_1e21_V_per_m2": -0.18, "asymmetry": 0.63, "isotope": "67Zn", "quadrupole_coupling_size_MHz": 0.535, "highest_NQR_line_MHz": 0.151}}}, "structure": {"cell": {"a": 4.488, "b": 6.368, "c": 13.448}, "sites": [["Sc", "2a", 0, 0, 0], ["Sc", "4i", 0, 0, 0.339], ["Sc", "4j", 0.5, 0, 0.1676], ["Ir", "4h", 0, 0.2507, 0.5], ["Ir", "8l", 0, 0.2505, 0.1662], ["Zn", "2d", 0.5, 0, 0.5]], "relaxed_in": "r²SCAN", "starting_structure": "a calculated one from the Alexandria database"}, "ground_state": {"method": "r²SCAN", "program": "dft", "energy_above_hull_meV_per_atom": 7, "magnetic_order": "none"}, "notes_on_the_results": {"notes": ["In 10²¹ V/m², Vzz comes out as −0.08 (asymmetry 0.71) at Sc3. That isn't given as a value, since it changes much with the k-points.", "At Ir2, a coarser mesh of k-points changes the gradient by 7%.", "By Löwdin's projections in the DFT code, Ir1's d orbitals hold 8.20 electrons, and dxy + dx²−y² − (dxz + dyz)/2 − dz² is +0.04, with z along the axis of Vzz; Ir2's d orbitals hold 8.16 electrons, and dxy + dx²−y² − (dxz + dyz)/2 − dz² is −0.04, with z along the axis of Vzz. These counts move charge from anions to cations, so they compare only between sites with like neighbours, and to about 0.03 electron. A positive imbalance makes Vzz more positive, but uneven p orbitals, which aren't counted, often outweigh it.", "The gradient at Ir1 and Ir2 is less sure than the known error says.", "At Sc1, Sc2 and Zn, a coarser mesh of k-points may change the gradient by up to a quarter, or by 0.04 × 10²¹ V/m² where it is small.", "Where the asymmetry is near 1, Vzz's sign and axis say little."]}, "run_times": {"this_property": ["r²SCAN single point with electric field gradients (12 atoms, 960 k-points): 82 s on 4 vCPUs (Intel Xeon).", "r²SCAN single point with electric field gradients on a coarser k-mesh as a check (12 atoms, 480 k-points): 64 s on 4 vCPUs (Intel Xeon).", "r²SCAN single point (12 atoms, 480 k-points): 16 s on 16 vCPUs (AMD EPYC).", "Together these used 14 vCPU-minutes."]}}